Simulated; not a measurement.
{"formula": "SrRh(PO4)2", "space_group": "C2/m", "property": "magnetic ordering temperature, exchange couplings and magnons", "method": {"name": "r²SCAN fit to collinear orders' energies, with a classical Monte Carlo", "program": "The DFT code and UppASD 6.0.2", "known_error": "On insulators in our tests, it came within a quarter of the measured ordering temperature for 8 of 17, and was mostly too high."}, "notes": ["These values belong to the calculated collinear order, which may well not be the real one, and another order would have others.", "The couplings are from the energies of collinear orders, with the relaxed crystal held. 10 runs were made, in cells of up to 24 atoms. The k-meshes have 64 to 72 points.", "The Curie–Weiss temperature is much rougher than an ordering temperature, and can have the wrong sign where couplings compete.", "A coupling's neighbours are the number of such pairs that an atom of its first site has, on average.", "With the same couplings, quantum spins S would have mean-field and Curie–Weiss temperatures (S + 1)/S times as large as these classical ones.", "The remaining notes are on the crystal's structure and ground state.", "r²SCAN can choose the wrong magnetic order, or give one to a crystal that really has none."], "caution": "Some of these results are doubtful; see the notes after them.", "values": {"neel_temperature_K": 17, "mean_field_temperature_K": 34, "curie_weiss_temperature_K": -52, "model_keeps_the_order": true, "magnon_bandwidth_meV": 25, "fastest_magnon_speed_km_per_s": 14, "mean_spins_with_what_they_induce_μB": {"Rh": 1.0}, "chief_couplings": [{"pair": "Rh–Rh", "distance_Å": 4.72, "neighbours": 4, "spins": "opposed", "J_meV": -2.79}, {"pair": "Rh–Rh", "distance_Å": 5.21, "neighbours": 2, "spins": "parallel", "J_meV": -1.49}, {"pair": "Rh–Rh", "distance_Å": 7.44, "neighbours": 2, "spins": "opposed", "J_meV": 0.01}, {"pair": "Rh–Rh", "distance_Å": 8.53, "neighbours": 4, "spins": "parallel", "J_meV": 0.18}, {"pair": "Rh–Rh", "distance_Å": 9.08, "neighbours": 4, "spins": "opposed", "J_meV": 0.01}]}, "structure": {"cell": {"a": 7.87, "b": 5.214, "c": 7.436, "beta": 94.79}, "sites": [["Sr", "2a", 0, 0, 0], ["Rh", "2c", 0, 0, 0.5], ["P", "4i", 0.3722, 0, 0.712], ["O", "4i", 0.2444, 0, 0.5418], ["O", "4i", 0.3039, 0, 0.8953], ["O", "8j", 0.0162, 0.2555, 0.3007]], "relaxed_in": "r²SCAN", "starting_structure": "a calculated one from the Alexandria database"}, "ground_state": {"method": "r²SCAN", "program": "dft", "energy_above_hull_meV_per_atom": 28, "magnetic_order": "antiferromagnetic"}, "notes_on_the_results": {"notes": ["They are fitted to E = −Σ J e·e over pairs of unit vectors, so a positive J favours parallel spins. There are 5 couplings, out to 9.1 Å, which take in those of longer bonds. The fit has no separate term for 2 bonds within that reach. They have as many terms as there are energies, so nothing tests the fit.", "All of one atom's couplings add up to: Rh +8.86 meV. In such a sum each counts as positive where it favours this order. In the model, parallel spins lie 11 meV per spin above this order, with the structure held.", "This order isn't quite stable in the model, but cooling it in UppASD finds nothing that is lower by a thousandth of its energy.", "In one direction its order has next to no stiffness, since its layers or chains are hardly coupled or since couplings cancel, and a lone layer or chain of such spins never quite orders. So the Monte Carlo's figure is only an estimate: the temperature at which the order spreads across the finite sample that was simulated, or across one of its layers. Whether and where the real crystal orders would depend on its anisotropy and on quantum fluctuations, which are left out.", "The magnons are from linear spin-wave theory without anisotropy. The long waves' speed in the slowest direction couldn't be settled.", "The remaining notes are on the crystal's structure and ground state.", "Without a U, the gap in r²SCAN of a compound with moments on an open d shell can be several times too narrow.", "The ground state leaves out spin–orbit coupling, which is strong on Rh, and can change or remove the moments, and with them the order and any gap."]}, "run_times": {"this_property": ["r²SCAN single point, 10 runs (24 atoms, spin-polarised): from 11 s to 37 s (both of those: 64 k-points) on 16 vCPUs (AMD EPYC), summing to 2.9 min.", "UppASD, classical Heisenberg Monte Carlo temperature scan with the model's ground state and spin waves (2 spins and 16 couplings per cell, supercells of some thousands of spins): 14 s on 16 vCPUs (Intel Xeon).", "Together these used 49 vCPU-minutes."]}}